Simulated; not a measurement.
{"step": "CH2CCH* → CHCCH* + H*", "face": "RuAl(110)", "about": "Part of a network of reactions for the thermal atomic layer deposition of RuAl on itself. The slab was cut from the crystal at rev-vdW-DF2's lattice (a = 2.993 Å), and is 6.3 Å thick, with its lowest 50% of atoms held and Al and Ru outermost. In rev-vdW-DF2 its surface energy is 42% above that of the lowest face that was tried, (100), at chemical potentials midway between those of the film's equilibria with its two neighbouring solids. In rev-vdW-DF2's tests of this slab with Cl, CO and an adatom, a finer k-mesh than the energies' moved an energy of adsorption by up to 0.007 eV (0.4%), a wider cell (where the site was the same) by 0.01 eV (0.6%), and more held layers by 0.05 eV (2.7%), where the percentages are of those energies' mean size. The clean slab has no moment in rev-vdW-DF2, but r²SCAN+rVV10 has a magnetic state that is 1 meV an atom lower, which isn't used.", "method": "Plane-wave PAW DFT in our DFT code. rev-vdW-DF2 made the structures and vibrations, from starts that learned potentials proposed, and r²SCAN+rVV10, optB88-vdW and RPBE are single points on those structures. optB88-vdW is close kin to rev-vdW-DF2, so their agreement shows little, and RPBE has no dispersion, so it binds large fragments too weakly. A star marks what is adsorbed. Each fragment is alone in its cell on a clean face, where a film that grows is crowded and rough. Energies are electronic, with no zero-point energy unless they say so. The slab is Al32Ru32, with its lowest 32 atoms held, in a cell of 1.01 nm² by 22.5 Å, with a dipole correction. Its k-mesh is 2×2 shifted for structures and 3×3 for energies, which are extrapolated from a Gaussian smearing of 0.2 eV. Each energy had a search for lower electronic states. rev-vdW-DF2's also tested for a magnet, and the other methods have spin only where it found one. Wavenumbers are with the slab held still, so by the reduced mass the stretch of a bond to one of its atoms is too low, by up to about half where that atom is much the lighter. Reactants and products are each at their lowest found, and apart, from runs that aren't among those timed here. Atoms count as bonded within 1.22 times the sum of their covalent radii plus 0.1 Å, and hollows of different stacking aren't told apart.", "search": "The learned potential PET-MAD began 18 scans and 40 guesses with the bonds half made, and refined the lowest, which it also tried at 24 other places. Another learned potential climbed from 32 copies of the lowest tops. DFT tried 3 of the lowest paths, and a lower one may exist. Moves between sites and conformers are taken to be faster than the step. One calculator jumped between all these structures, which is the likely cause of any warning on its trajectory's energy.", "known_errors": ["Against 15 barriers of small molecules on Ru, Rh, Ir and NiAl, derived from measurements (three are those of functionals that match molecular beams, one of them RPBE), the mean absolute error was 0.41 eV (46% of the mean size) in rev-vdW-DF2, 0.50 (55%) in r²SCAN+rVV10, 0.35 (39%) in optB88-vdW and 0.16 (18%) in RPBE. On average rev-vdW-DF2 put the 7 from the gas 0.56 eV (77%) too low, the 5 splittings on the surface 0.29 eV (31%) too low and the 3 recombinations 0.28 eV (22%) too high. In rev-vdW-DF2, 29 differences between them of over 0.2 eV (0.87 on average) were 58% off, and 86% had the right sign. So rev-vdW-DF2 missed our pass mark (0.2 eV and 25%, with differences under 50% off and 85% right in sign). RPBE met it. Trends between faces are barely tested. No measured case had a halogen, a precursor or a large ligand, or was on Mo or a silicide.", "A random 162 steps were searched again on PET-MAD alone, about three times as hard and from another seed. In rev-vdW-DF2 its top was over 0.1 eV lower (about 14% of a typical barrier) in 24, and that much higher in 11. Only 10 of the lower ones were converged saddles that lead to the products, and those were at most 0.5 eV lower.", "As a test of the program alone, VASP made r²SCAN+rVV10 single points on the same structures for 1099 steps of smaller fragments without spin. Its barriers differed from our DFT code's by a mean 0.004 eV (0.6% of their mean size), and by at most 0.03."], "outcome": "The top is a saddle that was converged on DFT's forces, with a negative curvature along its mode. DFT relaxations from its two sides gave the structures before and after it. Those could stop at 0.05 eV/Å, so either may be a shelf and no true minimum.", "top_above_the_reactants_eV": {"rev-vdW-DF2": 0.71, "r²SCAN+rVV10": 0.68, "optB88-vdW": 0.8, "RPBE": 0.81, "range": "0.13 eV, 17% of their mean size (0.12 eV without RPBE)"}, "reaction_energy_eV": {"rev-vdW-DF2": 0.17, "r²SCAN+rVV10": 0.04, "optB88-vdW": 0.26, "RPBE": 0.28, "range": "0.24 eV, 128% of their mean size (0.22 eV without RPBE)", "signs": "agree"}, "rates": {"about": "By transition-state theory, at kT/h over the highest in free energy of the top and the two sides, with no tunnelling, diffusion or count of equivalent paths. Where two fragments meet, a constant is per site, and is to be multiplied by both coverages. The adsorbate's atoms vibrate harmonically on a rigid slab, with imaginary modes and those under 50 cm⁻¹ raised to that, which understates the entropy of what is loosely bound.", "°C": [200, 300, 400], "forward": {"rev-vdW-DF2_zero_point_change_to_the_top_eV": -0.16, "rev-vdW-DF2_prefactor_over_the_top_at_300_°C_per_s": "5.3e+12", "log10_rate_constant_per_s": {"rev-vdW-DF2": [6.8, 7.9, 8.7], "r²SCAN+rVV10": [7.1, 8.1, 8.9], "optB88-vdW": [5.9, 7.1, 8.0], "RPBE": [5.8, 7.0, 7.9], "range": [1.3, 1.1, 1.0], "range_without_RPBE": [1.2, 1.0, 0.9]}}, "backward": {"rev-vdW-DF2_zero_point_change_to_the_top_eV": 0.0, "rev-vdW-DF2_prefactor_over_the_top_at_300_°C_per_s": "7.5e+12", "log10_rate_constant_per_s": {"rev-vdW-DF2": [7.1, 8.1, 8.9], "r²SCAN+rVV10": [6.0, 7.2, 8.1], "optB88-vdW": [7.1, 8.1, 8.9], "RPBE": [7.2, 8.2, 8.9], "range": [1.2, 1.0, 0.8], "range_without_RPBE": [1.1, 0.9, 0.8]}}}, "in_rev-vdW-DF2": {"apart": {"CH2CCH*": "C to 2 Al and 1 Ru (×2); C to 1 Ru", "CHCCH*": "C to 2 Ru; C to 2 Al and 1 Ru (×2)", "H*": "H to 2 Ru"}, "along_the_path": {"before": {"eV_against_the_top_on_the_structures_mesh": -0.68, "parting_C4–H5_Å": 1.09, "bonded": "C to 2 Al and 1 Ru (×2); C to 1 Ru"}, "top": {"eV_against_the_top_on_the_structures_mesh": 0.0, "parting_C4–H5_Å": 1.58, "bonded": "C to 2 Al and 1 Ru; C to 1 Al and 1 Ru; C to 2 Ru; H to 1 Ru"}, "after": {"eV_against_the_top_on_the_structures_mesh": -0.58, "parting_C4–H5_Å": 3.09, "bonded": "C to 2 Al and 1 Ru; C to 1 Al and 1 Ru; C to 2 Ru; H to 2 Ru"}}, "at_the_top": {"bonds_to_the_slab_Å": {"C1–Ru(s)": [2.09], "C1–Al(s)": [2.16, 2.51], "C3–Ru(s)": [2.04], "C3–Al(s)": [2.14], "C4–Ru(s)": [2.15, 2.17], "H5–Ru(s)": [1.68]}, "own_bonds_Å": {"C1–H2": 1.1, "C1–C3": 1.4, "C3–C4": 1.42, "C4–H6": 1.09}, "bader_charge_e": -1.28, "bader_charges_e": {"C1": -0.54, "H2": 0.06, "C3": -0.55, "C4": -0.25, "H5": -0.06, "H6": 0.07}, "work_function_eV": {"clean": 4.91, "with_it": 4.64}, "d_band_centre_of_the_bonded_atoms_when_clean_eV": -0.83, "largest_move_of_a_slab_atom_Å": 0.24, "wavenumbers_cm-1": "846i 201 269 302 399 420 494 537 563 735 826 905 1048 1085 1383 1753 2921 3028", "structure_Å": "C1 0.00 0.00 1.54; H2 -0.17 0.60 2.45; C3 1.21 -0.71 1.46; C4 2.61 -0.65 1.72; H5 3.21 0.81 1.73; H6 3.08 -1.07 2.61; Al(s) 1.11 0.65 -0.19; Al(s) -0.51 -1.96 0.07; Ru(s) -1.44 0.42 0.09; Ru(s) 2.07 -1.92 0.07; Ru(s) 3.71 0.42 0.17"}}, "run_times": ["a search for a fragment's poses with the learned potential PET-MAD (70 atoms): 199 s on 16 vCPUs (AMD EPYC).", "a search for a step's saddles with the learned potential PET-MAD (70 atoms): 335 s on 16 vCPUs (AMD EPYC).", "rev-vdW-DF2 search for a saddle and its ends in our DFT code, with the learned potential PET-MAD choosing the steps (70 atoms): 814 s on 16 vCPUs (AMD EPYC).", "rev-vdW-DF2 relaxation of a slab in our DFT code (64 atoms): 22 s on 16 vCPUs (AMD EPYC).", "rev-vdW-DF2 single point on a slab in our DFT code, with a search for lower electronic states, 3 runs (64 to 70 atoms): 40 to 566 s each on 16 vCPUs (Intel Xeon).", "r²SCAN+rVV10 single point on a slab in our DFT code, with a search for lower electronic states, 2 runs (64 to 70 atoms): 60 to 126 s each on 16 vCPUs (AMD EPYC, Intel Xeon).", "optB88-vdW single point on a slab in our DFT code, with a search for lower electronic states, 2 runs (64 to 70 atoms): 61 to 88 s each on 16 vCPUs (Intel Xeon).", "RPBE single point on a slab in our DFT code, with a search for lower electronic states, 2 runs (64 to 70 atoms): 22 to 23 s each on 16 vCPUs (AMD EPYC, Intel Xeon).", "searches for saddles and their ends with a learned potential, and not DFT (70 atoms): 18 s on one shared H100.", "rev-vdW-DF2 force constants of an adsorbate by finite differences in our DFT code (70 atoms): 635 s on 16 vCPUs (Intel Xeon)."]}